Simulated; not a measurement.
{"formula": "Ti2CrNi9", "space_group": "P4/mmm", "property": "magnetocrystalline anisotropy and orbital moments", "method": {"name": "r²SCAN with spin–orbit coupling, in the projected form, by second variation, summed by tetrahedra", "program": "dft", "known_error": "On 20 ferromagnetic metals in our tests, given their measured structures and orders, it had the measured easy direction for 16 and the anisotropy constant within a factor of two for 10, but another order can reverse its sign. r²SCAN has no unique form for spins that can tilt. On 60 random magnets with small cells, in the DFT code but with smearing, older PAW data and coarser k-meshes, the spin–orbit part in its multicollinear form, which we trust less, differed from the projected form's by a median of 21%, and had the other sign for 6. In the projected form, second variation came within 10% of self-consistent runs for 56 of the 58 of those that had both."}, "notes": ["The anisotropy is for 0 K, and includes the dipolar energy. We haven't tested the orbital moments against measurements.", "An element's sites are numbered as they come in the structure.", "The remaining notes are on the crystal's structure and ground state.", "r²SCAN puts the magnetic metals Cr, Fe and Co too low in energy beside many of their compounds, so one that has been made can seem unstable, most of all where that element is among its competing phases.", "r²SCAN can give a metal moments that are too large, or that the real one lacks, and can choose the wrong order."], "caution": "Some of these results are doubtful; see the notes after them.", "structure": {"cell": {"a": 3.558, "c": 10.682}, "sites": [["Ti", "2g", 0, 0, 0.3313], ["Cr", "1a", 0, 0, 0], ["Ni", "1c", 0.5, 0.5, 0], ["Ni", "2e", 0, 0.5, 0.5], ["Ni", "2h", 0.5, 0.5, 0.333], ["Ni", "4i", 0, 0.5, 0.1654]], "relaxed_in": "r²SCAN", "starting_structure": "a calculated one from the Alexandria database"}, "values": {"anisotropy_constant_MJ_per_m3": 0.063, "anisotropy_energy_meV_per_magnetic_atom": 0.053, "easy_axis": "c", "direction_is_clear_of_the_k_point_error": false, "spin_magnetisation_T": 0.21, "orbital_moments_μB": {"spins along c": {"Ti": -0.004, "Cr": 0.002, "Ni1": 0.016, "Ni3": 0.002, "Ni4": 0.011}, "spins along a": {"Ti": -0.004, "Cr": 0.003, "Ni1": 0.014, "Ni3": 0.003, "Ni4": 0.01}}}, "ground_state": {"method": "r²SCAN", "program": "dft", "energy_above_hull_meV_per_atom": 28, "magnetic_order": "ferromagnetic"}, "notes_on_the_results": {"notes": ["Spin–orbit coupling is added to the collinear state by second variation. In r²SCAN the spin moments within atomic spheres are Cr 2.62, Ni1 −0.07, Ni3 −0.04, Ni4 −0.05 μB.", "The easy axis comes out as c. Spins at right angles to it, along a, cost 0.053 meV per magnetic atom more, so K = 0.063 MJ/m³, to within about 0.033 from the k-points and how they are summed. K is too near its error, so which direction is easier isn't settled.", "In meV per magnetic atom, the energy along a less that along c is made of +0.0367 from spin–orbit coupling in second variation with smearing, +0.0557 from removing the smearing and −0.0392 from the dipolar fields between the atoms (without a sample's shape). Half the change in each element's spin–orbit energy is Ti −0.0023, Cr +0.0171, Ni +0.0234. That splits what two elements cause together equally between them, and would add up to the first part if second order were exact. The shares leave out what removing the smearing adds, so they are at best a rough guide to which element causes the anisotropy.", "Orbital moments are means over a site's atoms, projected on orthogonalised (Löwdin) atomic orbitals, in second variation, and positive where parallel to the atom's spin.", "The anisotropy field 2|K|/M would be 0.76 T and the hardness 1.35, but no field, magnetic hardness or energy product is given as a value, since K's sign isn't settled.", "The dipolar part is summed over the spin density of the run without spin–orbit coupling. It leaves out each atom's field on itself, taking an atom to be all the points that lie nearest to it.", "In its projected form, r²SCAN sees the spin density only along the direction that is being tested, so a tilt of the spins away from that direction has no exchange field.", "By the DFT code's own check, the state without spin–orbit coupling may be unstable. No lower one was sought, and it could have another anisotropy.", "The finest k-mesh has 2,304 points. The directions' energies are summed on it by tetrahedra, which have no smearing but converge more slowly with the k-mesh. The density, the spin and orbital moments and the elements' shares have a Gaussian smearing of 0.1 eV. The PAW data and the cutoff, of 528 eV, are the defaults of the DFT code."]}, "run_times": {"this_property": ["r²SCAN single point (12 atoms, 288 k-points, spin-polarised): 61 s on 4 vCPUs (Intel Xeon).", "NumPy and SciPy, dipolar sum over the spin density: 10 s on 4 vCPUs (Intel Xeon).", "r²SCAN single point with force-theorem magnetic anisotropy, continued from the converged state (12 atoms, 288 k-points, 2,304-point k-mesh for the non-self-consistent bands, spin-polarised): 8.8 min on 4 vCPUs (Intel Xeon).", "Together these used 40 vCPU-minutes."]}}